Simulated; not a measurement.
{"formula": "RbAuPuSe3", "space_group": "Cmcm", "property": "band gap", "method": {"name": "HSE06, without phonons or spin–orbit coupling", "program": "dft", "known_error": "We have no test on such magnets, and in our tests on four magnetic dioxides of actinides HSE06 missed the measured gap by 0.3 eV on average."}, "notes": ["Whether the gap is direct is judged in the zone of the magnetic cell, which is twice as large as the crystal's primitive cell and folds its bands.", "Spin–orbit coupling, which is left out, splits a partly filled f shell, and may change this gap markedly.", "The remaining notes are on the crystal's structure and ground state.", "A partly filled 5f shell has several states in r²SCAN, and a calculation can end in one that is up to 0.1 eV per atom above the lowest, with another gap and another ranking of the magnetic orders.", "r²SCAN puts the filled 5f levels of plutonium too high and the empty ones too low, so the real gap may be much wider than r²SCAN's.", "r²SCAN+rVV10 can choose the wrong magnetic order, or give one to a crystal that really has none."], "caution": "The crystal's structure or ground state is in some doubt; see the notes after the results.", "structure": {"cell": {"a": 4.211, "b": 14.833, "c": 10.72}, "sites": [["Rb", "4c", 0, 0.2522, 0.25], ["Au", "4c", 0, 0.547, 0.25], ["Pu", "4a", 0, 0, 0], ["Se", "4c", 0, 0.9352, 0.25], ["Se", "8f", 0, 0.3729, 0.5405]], "relaxed_in": "r²SCAN+rVV10", "starting_structure": "a calculated one from the Alexandria database"}, "values": {"band_gap_eV": 0.53, "gap_type": "indirect", "least_direct_gap_eV": 0.84, "band_gap_with_spin_orbit_eV": null}, "ground_state": {"method": "r²SCAN+rVV10", "program": "dft", "energy_above_hull_meV_per_atom": 0, "band_gap_eV": 0.17, "band_gap_with_spin_orbit_eV": 0.13, "magnetic_order": "antiferromagnetic"}, "notes_on_the_results": {"notes": ["HSE06 with spin–orbit coupling isn't set up here for magnets. The change that the coupling makes in r²SCAN+rVV10 would leave a gap of 0.49 eV, but what it does to this partly filled shell there needn't hold in HSE06.", "The remaining notes are on the crystal's structure and ground state.", "The ground state's moments on plutonium are the spins alone, without the orbital moments that spin–orbit coupling brings. The real moments on plutonium, and their order, may be quite different, or they may vanish.", "Against the structure on which the magnetic orders were first compared, the lowest one's relaxation strains the crystal by up to 1.2% and shifts atoms by up to 0.06 Å.", "The ground state's band edges weren't searched for again with spin–orbit coupling, so its gap with that may be too wide."]}, "run_times": {"this_property": ["HSE06 single point with band energies, 3 runs (24 atoms, 12 k-points, bands at 6 k-points, spin-polarised): 44 to 49 min each on 32 vCPUs (Intel Xeon), summing to 2.3 h.", "PBEsol+U single point, with its SCF unconverged (24 atoms, 6 k-points, spin-polarised): 6.6 min on 4 vCPUs (Intel Xeon).", "PBEsol+U single point, 2 runs (24 atoms, 6 k-points, spin-polarised): 1.7 to 4.6 min each on 4 vCPUs (Intel Xeon).", "PBEsol+U search for the lowest filling of the orbitals (24 atoms, 6 k-points, spin-polarised, light settings): 7.4 min on 4 vCPUs (Intel Xeon).", "Together these used 74 vCPU-hours."]}}